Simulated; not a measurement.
{"material": "A stack of α-In₂Se₃ (fourfold side down), α-In₂Se₃ (fourfold side up) and α-In₂Se₃ (fourfold side down), from the bottom, stacked as AbBcA BcAaB AbBcA", "series": ["3 layers of α-In₂Se₃: the stacking changes"], "method": "Plane-wave PAW DFT in VASP, with static nuclei and a dipole correction, for a free-standing stack. It's relaxed in r²SCAN+rVV10 at 380 eV and 9×9 k-points, and again in each of rev-vdW-DF2, optB86b-vdW and LDA, on that method's own lattice. The lattice is the lone layer's. HSE06-D3(BJ) gives single points on the r²SCAN+rVV10 structures, at 350 eV and 6×6 k-points. Levels are generalised Kohn–Sham ones, on the mesh and the lines of symmetry, or for HSE06 on its mesh and at the main method's edges and valleys. Spin–orbit coupling is left out unless it's named, and starts with spin were tried in r²SCAN+rVV10. Each layer's type of structure is assumed, and it may never have been made in that form. The stacking is chosen, and keeps its threefold symmetry. It needn't be the lowest. The FFT grids are set by hand, so that compared runs share them, and VASP warns wherever one is under its accurate size.", "definitions": "A stacking's letters are its planes' sites from the bottom, with capitals for the anions and a space between layers. Two layers are parallel if the sites run the same way from the first plane of each to its second. The binding energy is against the layers alone on the same lattice, per area of one interface, and a spacing is between the facing planes of atoms. The potential's step is the electrostatic potential in the vacuum above less that below, and so is positive where the dipole points up. An electron's vacuum level is that much higher below than above. The polarisation is the dipole per area, which is ε₀ times the step. The moved electrons are those that cross the middle of a gap as the layers are put together.", "known_errors": ["Against measurements, r²SCAN+rVV10's mean absolute error, as a share of their mean, is 16% for the steps of BN's and four dichalcogenides' parallel stacks of 2 to 6 layers (chiefly Wang et al., arXiv:2108.07659, and Cao et al., arXiv:2407.20303; 14 values, mostly too low; 18% in changes between like cases, with 13 of 16 the right way; mark met); 0.3% for hexagonal layers' lattice constants, against their bulk crystals' (11 values, mostly too high; 2.2% in changes between like cases, with 53 of 53 the right way; mark met); 1.6% for the distances between layers' middles, against their bulk crystals' (13 values, mostly too high; 3.4% in changes between like cases, with 67 of 67 the right way; mark met). The marks are our own, and were set beforehand.", "r²SCAN+rVV10's steps are 10% off measured ones in bilayers and 20% in thicker stacks, for BN and dichalcogenides. It puts MoS₂'s above those of WS₂, MoSe₂ and WSe₂, where the one study of all four puts it lowest.", "The LDA has no long-range dispersion. Its binding energies in an early sample of bilayers differ from r²SCAN+rVV10's by 34% (144 cases, mostly below, and 50% at worst).", "Band edges and gaps weren't checked against measurements. These methods' gaps, HSE06's included, are usually under a free layer's quasiparticle gap."], "layers": [{"layer": "α-In₂Se₃ (fourfold side down)", "structure": "of α-In₂Se₃'s type", "r²SCAN+rVV10": {"own_lattice_constant_A": 4.028, "strain_percent": 0.0, "size_of_its_own_step_V": 1.364}}, {"layer": "α-In₂Se₃ (fourfold side up)", "structure": "of α-In₂Se₃'s type", "r²SCAN+rVV10": {"own_lattice_constant_A": 4.028, "strain_percent": 0.0, "size_of_its_own_step_V": 1.364}}], "each_layer_against_the_one_below": ["parallel", "parallel"], "lattice_constant_A": {"r²SCAN+rVV10": 4.028, "rev-vdW-DF2": 4.057, "optB86b-vdW": 4.047, "LDA": 3.982}, "binding_energy_meV_per_A2": {"r²SCAN+rVV10": 15.7, "LDA": 11.02}, "spacings_from_the_bottom_A": {"r²SCAN+rVV10": [3.019, 3.172], "rev-vdW-DF2": [2.842, 3.093], "optB86b-vdW": [2.851, 3.086], "LDA": [2.677, 2.961]}, "potential's_step_mV": {"r²SCAN+rVV10": -1365.6, "rev-vdW-DF2": -1166.1, "optB86b-vdW": -1177.4, "LDA": -1268.7, "HSE06-D3(BJ)": -1398.8}, "methods_agree_on_its_sign": "yes", "polarisation_pC_per_m": {"r²SCAN+rVV10": -12.091, "rev-vdW-DF2": -10.325, "optB86b-vdW": -10.425, "LDA": -11.233, "HSE06-D3(BJ)": -12.385}, "rise_of_the_mean_potential_at_the_atoms_from_each_layer_to_the_next_mV": {"r²SCAN+rVV10": [5.5, -16.1], "rev-vdW-DF2": [4.1, -22.9], "rev-vdW-DF2 with spin–orbit coupling": [3.9, -22.4], "optB86b-vdW": [4.3, -22.4], "LDA": [2.7, -30.6], "HSE06": [6.4, -12.5]}, "electrons_moved_up_across_each_gap_1e12_per_cm2": {"r²SCAN+rVV10": [-0.01, 0.05]}, "gap_eV": {"r²SCAN+rVV10": 0.862, "LDA": 0.274, "HSE06": 1.204}, "valence_and_conduction_edges_against_the_vacuum_above_eV": {"r²SCAN+rVV10": [-6.665, -5.803], "LDA": [-6.332, -6.058], "HSE06": [-6.906, -5.702]}, "their_places": {"r²SCAN+rVV10": ["0.30 of the way from Γ to M, with 50%, 50% and 0% on the layers from the bottom", "Γ, with 15%, 45% and 40% on the layers from the bottom"], "rev-vdW-DF2 with spin–orbit coupling": ["0.38 of the way from Γ to K, with 50%, 50% and 0% on the layers from the bottom", "Γ, with 22%, 41% and 37% on the layers from the bottom"], "HSE06": ["0.33 of the way from Γ to M, with 50%, 50% and 0% on the layers from the bottom", "Γ, with 14%, 46% and 41% on the layers from the bottom"]}, "r²SCAN+rVV10_structure": {"cell_A": [[3.4881, -2.0138, 0.0], [3.4881, 2.0138, 0.0], [0.0, 0.0, 41.0]], "fractional_positions": {"Se": "0.0000 0.0000 0.1780; 0.3333 0.3333 0.2696; 0.0000 0.0000 0.3428; 0.3333 0.3333 0.4164; 0.0000 0.0000 0.4896; 0.3333 0.3333 0.5811; 0.0000 0.0000 0.6585; 0.3333 0.3333 0.7500; 0.0000 0.0000 0.8231", "In": "0.3333 0.3333 0.2084; 0.6667 0.6667 0.3107; 0.6667 0.6667 0.4485; 0.0000 0.0000 0.5508; 0.3333 0.3333 0.6888; 0.6667 0.6667 0.7911"}}, "run_times": ["r²SCAN+rVV10 relaxation in VASP, 3 runs (5 atoms): 115 to 306 s each on 8 vCPUs (AMD EPYC, Intel Xeon).", "r²SCAN+rVV10 relaxation in VASP, 2 runs (15 atoms): 742 to 1,944 s each on 16 vCPUs (AMD EPYC).", "r²SCAN+rVV10 single point and bands in VASP (15 atoms): 917 s on 32 vCPUs (AMD EPYC).", "rev-vdW-DF2 relaxation in VASP, 3 runs (5 to 15 atoms): 144 to 1,128 s each on 8 vCPUs (AMD EPYC).", "rev-vdW-DF2 single point and bands in VASP (15 atoms): 500 s on 16 vCPUs (AMD EPYC).", "rev-vdW-DF2 single point and bands with spin–orbit coupling in VASP (15 atoms): 1,825 s on 32 vCPUs (AMD EPYC).", "optB86b-vdW relaxation in VASP, 3 runs (5 to 15 atoms): 130 to 977 s each on 8 vCPUs (AMD EPYC, Intel Xeon).", "optB86b-vdW single point and bands in VASP (15 atoms): 230 s on 16 vCPUs (Intel Xeon).", "LDA relaxation in VASP, 3 runs (5 to 15 atoms): 52 to 1,146 s each on 8 vCPUs (AMD EPYC).", "LDA single point and bands in VASP (15 atoms): 671 s on 16 vCPUs (AMD EPYC).", "r²SCAN+rVV10 single points with spin in VASP (15 atoms): 1,599 s on 16 vCPUs (AMD EPYC).", "r²SCAN+rVV10 single points of the layers, together and alone, in VASP (15 atoms): 879 s on 16 vCPUs (AMD EPYC).", "HSE06-D3(BJ) single point in VASP (15 atoms): 4,620 s on 32 vCPUs (AMD EPYC)."]}